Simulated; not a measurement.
{"formula": "Ru6Al5Si", "space_group": "Cmmm", "property": "plasma frequency and Fermi velocity", "method": {"name": "r²SCAN", "program": "The DFT code and BoltzTraP2 26.3.1", "known_error": "In our tests on 28 metals, its plasma frequencies missed the measured ones by 13% in the median and were mostly too high, most of all in the magnets Fe and FeSn, at 1.7 and 2.6 times the measured."}, "notes": ["BoltzTraP2 interpolated the bands from 10912 irreducible k-points. The sums over the Fermi surface are at 300 K, without spin–orbit coupling. The plasma frequency is Drude's, unscreened. All electrons are taken to have one mean free path λ, which isn't calculated. Correlations that make electrons heavier are left out."], "values": {"plasma_frequency_eV": 6.58, "rms_fermi_velocity_1e5_m_per_s": 5.55, "resistivity_times_mean_free_path_1e-16_ohm_m2": 7.21, "lowest_plasma_frequency_eV": 5.95, "highest_plasma_frequency_eV": 6.97, "resistivity_times_mean_free_path_along_best_axis_1e-16_ohm_m2": 6.54, "resistivity_times_mean_free_path_along_worst_axis_1e-16_ohm_m2": 8.44}, "structure": {"cell": {"a": 4.194, "b": 12.587, "c": 5.936}, "sites": [["Ru", "4k", 0, 0, 0.2592], ["Ru", "8n", 0, 0.3369, 0.2526], ["Al", "2b", 0.5, 0, 0], ["Al", "4i", 0, 0.1666, 0], ["Al", "4j", 0, 0.1706, 0.5], ["Si", "2c", 0.5, 0, 0.5]], "relaxed_in": "r²SCAN", "starting_structure": "a calculated one from the Alexandria database"}, "ground_state": {"method": "r²SCAN", "program": "dft", "energy_above_hull_meV_per_atom": 0, "magnetic_order": "none"}, "notes_on_the_results": {"notes": ["The plasma frequency is 6.97 eV along c, 6.76 along a and 5.95 along b, with a root mean square of 6.58. On their own k-mesh, these sums have 0.70 states per eV and atom at the Fermi level.", "The resistivity times λ is 6.54 × 10⁻¹⁶ Ω m² along c, 6.92 along a and 8.44 along b, with a harmonic mean of 7.21."]}, "run_times": {"this_property": ["r²SCAN single point with band energies, 23 runs (12 atoms, 320 k-points): from 9 s (bands at 228 k-points) to 26 s (bands at 1,213 k-points) on 16 vCPUs (AMD EPYC), summing to 6.7 min.", "BoltzTraP2, band interpolation and Boltzmann transport, 4 runs (12 atoms, 9 bands): from 9 s (228 irreducible k-points) to 23 s (1,530 irreducible k-points) on 4 vCPUs (Intel Xeon), summing to 54 s.", "BoltzTraP2, band interpolation and Boltzmann transport, 2 runs (12 atoms, 9 bands): 1.7 min (4,048 irreducible k-points) and 10 min (10,912 irreducible k-points) on 32 vCPUs (AMD EPYC).", "Together these used 8.2 vCPU-hours."]}}